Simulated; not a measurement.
{"formula": "RbTl2In3F12", "space_group": "R-3m", "property": "spin–orbit splittings at the band edges", "method": {"name": "r²SCAN with spin–orbit coupling", "program": "dft", "known_error": "In our tests on 11 semiconductors with no atom heavier than tellurium, r²SCAN's split-off energies were typically 5% under the measured ones (in Carrier and Wei, arXiv:cond-mat/0403409), while its gaps are usually too narrow, and its spin splittings have had only one test against measurement (Sakano et al., arXiv:1205.3005)."}, "notes": ["The bands, and so the gap, were made self-consistent with spin–orbit coupling, with no atom moved.", "The crystal has an inversion, which with time reversal keeps every level twofold, so no band's spins are split.", "Coordinates of k are in the reciprocal axes of the conventional cell.", "The remaining notes are on the crystal's structure and ground state.", "Without spin–orbit coupling, the gap in r²SCAN of a halide of Tl or Pb is typically about 10% too narrow."], "values": {"r²SCAN_gap_without_the_coupling_eV": 4.51, "r²SCAN_gap_with_the_coupling_eV": 4.47, "valence_top_at": "near k = (0.29, 0.29, 0.25)", "conduction_bottom_at": "zone-boundary point k = (0, 0, 1.5)", "valence_spin_splitting_meV": 0, "valence_spin_splitting_coefficient_α_eV_Å": 0, "conduction_spin_splitting_meV": 0, "conduction_spin_splitting_coefficient_α_eV_Å": 0}, "structure": {"cell": {"a": 7.96, "c": 18.278}, "sites": [["Rb", "3a", 0, 0, 0], ["Tl", "6c", 0, 0, 0.3681], ["In", "9d", 0.5, 0, 0.5], ["F", "18h", 0.1235, 0.8765, 0.1438], ["F", "18h", 0.1356, 0.8644, 0.725]], "relaxed_in": "r²SCAN", "starting_structure": "a calculated one from the Alexandria database"}, "ground_state": {"method": "r²SCAN", "program": "dft", "energy_above_hull_meV_per_atom": 16, "magnetic_order": "none"}, "notes_on_the_results": {"notes": ["Without the coupling, neither edge is a threefold level that lies clear of the other bands, so no split-off energy is given."]}, "run_times": {"this_property": ["r²SCAN+SOC single point with band energies (18 atoms, 3×3×3 k-mesh, with a search for the band edges over many further k-points): 21 s on 16 vCPUs (Intel Xeon)."]}}